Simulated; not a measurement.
{"formula": "Zr6Ir2N", "space_group": "P2_1/c", "property": "relaxed structure and formation energy", "method": {"name": "r²SCAN", "program": "dft", "known_error": "On alloys and other crystals with few anions or none in our tests, it missed measured formation enthalpies by 0.05 eV per atom and volumes by 1.5% on average. Its competing phases and elements may have used any of our builds. Put on one zero, their energies agreed within 0.13 meV per atom in nine of ten, but about one magnetic run in fifty ended in another state."}, "notes": ["A learned potential took the relaxation's first steps, and DFT finished it. No distortion of lower symmetry was looked for, except any that an order of spins or orbitals brings, so the crystal may be unstable against one.", "The values with spin–orbit coupling rest on a further run, with no atom moved. All the others leave it out.", "The hull is built from a list of measured and predicted phases of these elements, in the same method. Most of those were relaxed by a learned potential and then loosely by DFT, which in a few left the potential's cell as it was.", "In our tests the cohesive energies of 22 transition metals missed by 0.4 eV per atom on average, and a compound carries its elements' errors in proportion.", "The states at the Fermi level are averaged over about 0.1 eV.", "A label such as Zr1 counts that element's sites, in the structure's order.", "The formation energy is relative to ω-Zr (lower in r²SCAN than its usual form), fcc Ir and N₂ molecules.", "Our list of phases has no other structure of this formula, so none was compared."], "values": {"formation_energy_eV_per_atom": -0.9, "energy_above_hull_meV_per_atom": 70, "cohesive_energy_eV_per_atom": 6.81, "band_gap_eV": 0.0, "states_at_fermi_level_per_eV_per_atom": 0.73, "unenhanced_sommerfeld_coefficient_mJ_per_K2_per_mol_of_atoms": 1.71, "density_g_per_cm3": 8.97, "volume_Å3_per_atom": 19.46, "magnetic_order": "none", "formation_energy_with_spin_orbit_eV_per_atom": -0.902, "band_gap_with_spin_orbit_eV": 0.0, "states_at_fermi_level_with_spin_orbit_per_eV_per_atom": 0.74, "dimensions_of_bonding": 3, "is_polar": false, "nearest_neighbours_Å": {"Zr–N": 2.26, "Zr–Ir": 2.65}, "neighbours": {"Zr1": "1 N at 2.29 Å, 2 Ir at 2.67 and 2.69 Å and 10 Zr at 3.20 to 3.57 Å [1 more Ir at 3.51 Å]", "Zr2": "1 N at 2.33 Å, 3 Ir (1 at 2.71, 1 at 2.73 and 1 at 3.25 Å) and 10 Zr at 3.23 to 3.50 Å", "Zr3": "1 N at 2.26 Å, 3 Ir (1 at 2.65, 1 at 2.71 and 1 at 3.10 Å) and 10 Zr at 3.20 to 3.50 Å", "Ir": "8 Zr (6 at 2.65 to 2.73 and 2 at 3.10 to 3.25 Å)", "N": "6 Zr (2 at 2.26, 2 at 2.29 and 2 at 2.33 Å) [NZr₆ octahedron]"}, "lowest_mixture_of_other_formulas": [{"formula": "Zr2Ir", "space_group": "Pnma", "share_of_atoms": 0.667, "formation_energy_eV_per_atom": -0.765, "structure_is_from": "Alexandria"}, {"formula": "Zr2N", "space_group": "P4_2/mnm", "share_of_atoms": 0.333, "formation_energy_eV_per_atom": -1.38, "structure_is_from": "the Materials Project"}], "energy_above_that_mixture_meV_per_atom": 70}, "structure": {"cell": {"a": 5.995, "b": 6.459, "c": 10.691, "beta": 122.22}, "sites": [["Zr", "4e", 0.119, 0.0226, 0.242], ["Zr", "4e", 0.2373, 0.6926, 0.0559], ["Zr", "4e", 0.3635, 0.1846, 0.0574], ["Ir", "4e", 0.3083, 0.0987, 0.7567], ["N", "2a", 0, 0, 0]], "relaxed_in": "r²SCAN", "before_relaxation": {"source": "a calculated one from the Alexandria database", "space_group": "P2_1/c", "cell": {"a": 6.008, "b": 6.507, "c": 10.738, "beta": 122.39}, "sites": [["Zr", "4e", 0.1231, 0.0204, 0.242], ["Zr", "4e", 0.2349, 0.6942, 0.0545], ["Zr", "4e", 0.3642, 0.1841, 0.0557], ["Ir", "4e", 0.3057, 0.0986, 0.7543], ["N", "2a", 0, 0, 0]]}}, "notes_on_the_results": {"notes": ["No lower state came from starting with parallel or opposed spins."]}, "run_times": {"relaxation_and_ground_state": ["The learned potential PET-MAD, first guess at the structure, which DFT may not use (18 atoms): 11 s on 4 vCPUs (AMD EPYC).", "r²SCAN single point (18 atoms, 24 k-points, spin-polarised): 38 s on 4 vCPUs (Intel Xeon).", "r²SCAN single point, 12 runs (18 atoms): from 11 s (96 k-points, light settings) to 67 s (96 k-points, spin-polarised, light settings) on 16 vCPUs, summing to 5.7 min.", "r²SCAN relaxation (18 atoms, 120 k-points, 6 steps): 42 s on 16 vCPUs (Intel Xeon).", "r²SCAN single point with band energies (18 atoms, 126 k-points, bands at 209 k-points): 38 s on 16 vCPUs (Intel Xeon).", "r²SCAN single point with density of states (18 atoms, 60 k-points, 480-point k-mesh for the density of states): 18 s on 16 vCPUs (AMD EPYC).", "r²SCAN+SOC single point with density of states (18 atoms, 60 k-points, 480-point k-mesh for the density of states): 1.9 min on 16 vCPUs (Intel Xeon).", "Together these used 2.5 vCPU-hours."]}}